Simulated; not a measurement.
{"material": "amorphous Zn₃₆Sn₃₀Ga₂₉In₅ oxide", "nominal_atomic_percent": {"Ga": 11.74, "In": 2.02, "O": 59.51, "Sn": 12.15, "Zn": 14.57}, "how_its_cells_were_made": "The learned potential PET-MAD-S 1.6 cooled 6 melts of about 102 atoms (starting temperature 3400 to 3900 K) at 75 to 85 K/ps, with its pressure corrected to DFT's, to 45% of their starting temperature, and then to 300 K in a few ps. VASP, in r²SCAN+rVV10 without spin, then relaxed each glass's atoms and volume at 0 K. Springs kept the hot anions from pairing. So fast a quench leaves more disorder than a real glass has, and the composition may really crystallise or unmix.", "cell": "Number 6 of 6. One cell's values scatter about the glass's.", "atoms_in_the_cell": {"Ga": 12, "In": 2, "O": 62, "Sn": 13, "Zn": 15}, "structure": {"method": "A learned potential's quench, last relaxed in r²SCAN+rVV10 by our DFT code.", "cubic_cell_side_angstrom": 10.749, "positions_angstrom": {"Ga": [[4.37, 5.1, 4.72], [8.67, 4.99, 8.61], [2.3, 5.24, 2.63], [5.92, 6.59, 10.58], [9.64, 3.74, 5.64], [0.6, 3.97, 8.32], [9.07, 7.47, 0.28], [5.3, 4.13, 1.32], [0.15, 2.75, 2.93], [3.68, 8.46, 9.36], [5.74, 3.58, 7.05], [7.36, 6.19, 5.8]], "In": [[8.09, 0.7, 6.22], [6.04, 8.97, 5.18]], "O": [[4.81, 5.17, 10.63], [8.14, 8.84, 9.77], [8.72, 5.17, 4.77], [3.23, 8.47, 3.2], [3.42, 0.31, 2.55], [3.0, 8.81, 0.3], [2.83, 6.98, 8.65], [8.27, 2.57, 5.24], [8.94, 3.32, 2.67], [6.43, 10.0, 7.38], [0.52, 9.98, 7.89], [10.11, 10.73, 5.14], [5.79, 9.49, 3.13], [7.55, 10.3, 4.7], [1.9, 3.95, 9.72], [5.52, 10.33, 0.54], [7.75, 6.11, 10.43], [8.37, 0.4, 2.27], [9.72, 4.07, 7.36], [9.97, 8.19, 4.21], [3.47, 6.48, 5.4], [5.47, 7.81, 9.26], [0.66, 9.2, 2.14], [0.75, 2.12, 7.74], [10.51, 5.5, 9.25], [4.1, 2.7, 1.27], [5.92, 7.41, 6.63], [3.47, 10.05, 8.5], [5.95, 1.87, 6.46], [2.37, 1.28, 4.64], [8.48, 8.55, 1.68], [0.11, 3.15, 1.01], [3.64, 3.41, 5.02], [7.12, 3.86, 8.23], [1.07, 6.0, 3.83], [10.65, 8.04, 10.21], [6.78, 4.89, 2.35], [4.46, 4.71, 7.61], [5.81, 2.26, 3.4], [8.96, 3.59, 9.99], [3.16, 1.6, 7.44], [8.32, 0.71, 10.46], [6.14, 4.68, 5.36], [6.76, 3.13, 0.49], [7.17, 7.33, 4.41], [9.59, 5.94, 1.52], [0.36, 3.12, 4.77], [2.6, 1.04, 10.57], [0.2, 0.33, 10.21], [2.0, 3.35, 2.65], [5.58, 7.48, 1.37], [4.14, 4.97, 2.88], [1.66, 9.0, 5.25], [1.69, 4.48, 6.87], [8.06, 6.44, 7.55], [4.43, 10.21, 5.66], [8.68, 1.19, 8.08], [0.19, 0.94, 2.46], [0.31, 7.2, 6.78], [8.87, 9.2, 7.28], [1.84, 6.05, 1.08], [5.55, 1.52, 9.14]], "Sn": [[9.71, 10.02, 3.23], [2.01, 2.66, 6.09], [1.78, 0.63, 8.73], [4.86, 0.5, 7.46], [7.15, 8.25, 8.08], [10.59, 9.03, 6.13], [8.34, 4.37, 1.01], [2.96, 10.14, 4.37], [4.43, 9.14, 1.72], [3.69, 2.29, 3.27], [7.43, 2.24, 9.44], [9.5, 10.29, 9.03], [7.29, 3.61, 3.88]], "Zn": [[0.71, 7.13, 8.64], [1.33, 7.93, 3.57], [4.6, 1.19, 0.05], [2.09, 2.82, 0.54], [4.19, 6.61, 7.19], [9.77, 1.44, 0.81], [6.68, 0.51, 3.24], [1.51, 0.01, 1.21], [3.45, 4.93, 9.24], [1.31, 7.88, 0.78], [1.57, 6.12, 5.81], [7.42, 10.07, 0.77], [7.0, 7.73, 2.62], [9.75, 6.35, 3.5], [0.45, 4.99, 0.26]]}}, "density": {"method": "The volume that VASP's r²SCAN+rVV10 gave after the learned potential's quench.", "known_error": "It was 4% from the measured density (root mean square) in 45 oxide glasses and dense films.", "g_per_cm3": 6.13}, "thermal_conductivity": {"method": "Calculated by the harmonic theory of Allen and Feldman, in r²SCAN+rVV10 without spin, by our plane-wave PAW DFT code. That relaxed the cell's atoms again at its volume, to 0.003 eV/Å, and found its force constants by perturbation theory, at 500 eV and Γ. They were interpolated to 4×4×4 wavevectors, with the long-ranged forces of the Born charges. A mode's diffusivity sums its couplings to the others by the heat flux, and we gave that sum's delta function a Gaussian's standard deviation of 1 meV, which is four spacings of the lower half of the modes. The modes have Bose–Einstein statistics, and the structure is frozen at every temperature. Anharmonicity, the long free paths of sound waves, any electrons' heat and a film's interfaces are left out.", "known_error": "It usually reads low, and it failed its check on films. For about 55 bulk oxide glasses at room temperature, it gave a median 0.8 of the measured value, and 0.65 to 1.1 for eight in ten. About a quarter of those were measured as diffusivities, which we multiplied by our own heat capacities. For 19 oxide and nitride films the median was 0.8 too, but that range was 0.5 to 1.6, and it predicted the changes between one laboratory's films no better than assuming none. In–Zn and In–Ga–Zn oxides read 0.45 to 0.75, and no oxide of Hf or Zr could be checked. Other temperatures are nearly unchecked, and the cold values can be much lower still, as Si₃N₄'s was at 100 K.", "at_300_k_w_per_m_k": 0.845, "along_x_y_and_z_at_300_k_w_per_m_k": [0.873, 0.756, 0.906], "by_temperature_w_per_m_k": {"100 K": 0.461, "150 K": 0.617, "200 K": 0.723, "250 K": 0.795, "300 K": 0.845, "400 K": 0.905, "500 K": 0.938, "600 K": 0.957}}, "dielectric_response": {"method": "Perturbation theory in r²SCAN+rVV10 by our DFT code, on a shifted 2×2×2 mesh, with the ions' part from the harmonic modes at Γ. One soft mode can dominate that part in a cell.", "known_error": "These weren't themselves checked against measurements. In 356 oxide cells both constants were a median 2% above those of a method in VASP, whose static constant erred by about 25% against measured oxides. That one was 1.6 to 1.8 times too high for five of nine films with much La or Zr, and only 0.4 to 0.6 of the four highest measured constants, those of Nb₂O₅, SrTa₂O₆, LaLuO₃ and a bismuth borate.", "electronic_dielectric_constant": 4.14, "static_dielectric_constant": 13.3, "mean_born_charges_e": {"Ga": 2.99, "In": 3.24, "O": -2.06, "Sn": 4.05, "Zn": 2.18}}, "run_times": ["r²SCAN+rVV10 relaxation, perturbation theory with a field and Allen–Feldman sums in our DFT code (104 atoms): 647 s on 16 vCPUs (AMD EPYC)."]}